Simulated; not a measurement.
{"formula": "Sr2ZnPdO5", "space_group": "Cmc2_1", "property": "point defect", "of": {"defect": "Nd on Pd's site"}, "method": {"name": "r²SCAN supercell at one k-point, searched from several starting structures in PBEsol, corrected for its size, and set against HSE06's band edges, with the 4f electrons of Nd held in the core, as many as Nd³⁺ has", "program": "VASP 6.6.1, with our DFT code for the band edges and the permittivity, and pydefect 0.10.1 for the correction", "known_error": "This sort of defect wasn't checked systematically, but donors' levels deeper than 0.1 eV were 0.4 eV from measured ones on average, and anion vacancies' 0.6 eV; any level at which the 4f shell of Nd gains or loses an electron is missing, and so is any charge that needs one, and localised holes were up to 0.8 eV too deep; formation energies were 0.5 eV off for Schottky and Frenkel pairs, nearly all in halides, and a like calculation of neutral oxygen vacancies was 0.8 eV off."}, "notes": ["Charges from +1 to −1 were calculated, in a supercell of 90 atoms whose images lie 10.3 Å apart. There, at one mean-value k-point, away from Γ, VASP relaxed ten defect structures with PBEsol, and then, with r²SCAN, the best at each charge that the defect held. A relaxation stops, often at its first step in the second functional, once it is predicted to gain under 4 meV more in the first or 8 meV in the second, and that gain is counted. One that runs out of steps may have up to 50 meV left. The size correction (after Kumagai and Oba) uses a static permittivity of 12.5 to 17.6 by axis.", "The 4f electrons of Nd are held in the core, so any band edge, level or trapping that they would bring is left out.", "Only the nearest neighbours are listed, so longer bonds may be left out.", "The remaining notes are on the crystal's structure and ground state.", "The gap of an oxide of Zn, Cd, In or tetravalent Sn in r²SCAN is often half the real one."], "caution": "Some of these results are doubtful; see the notes after them.", "values": {"host_band_gap_eV": 1.92, "stable_charges": [0, -1], "further_charges_may_be_stable": true, "transition_levels": [{"charges": "0/-1", "above_valence_band_eV": 0.3, "below_conduction_band_eV": 1.62}], "formation_energy_with_fermi_level_at_valence_band_top_eV": {"+1": 3.06, "0": 2.31, "-1": 2.61}, "formation_energy_with_fermi_level_in_mid_gap_eV": 1.65, "growth_for_these_energies": {"chemical_potentials_from_elements_at_0_K_eV": {"Nd": -8.76, "Pd": -0.97}, "in_equilibrium_with": ["the phases into which the crystal would decompose, in its place", "solid ZnO from the Materials Project", "solid Sr₂Pd₃O₈ from Alexandria", "solid Sr₃ZnPdO₆ (structure by analogy)", "solid Nd₂Pd₂O₇ (structure by analogy)", "solid SrPd₃O₄ from the Materials Project"]}, "unpaired_electrons_outside_4f_shells": {"0": 1, "-1": 0}}, "structure": {"cell": {"a": 3.28, "b": 14.184, "c": 10.296}, "sites": [["Sr", "4a", 0, 0.0998, 0], ["Sr", "4a", 0, 0.1297, 0.3717], ["Zn", "4a", 0, 0.4496, 0.2193], ["Pd", "4a", 0, 0.2174, 0.6521], ["O", "4a", 0, 0.0723, 0.6232], ["O", "4a", 0, 0.2745, 0.0289], ["O", "4a", 0, 0.2989, 0.2735], ["O", "4a", 0, 0.358, 0.678], ["O", "4a", 0, 0.4989, 0.3881]], "relaxed_in": "r²SCAN", "starting_structure": "a calculated one from the Alexandria database"}, "ground_state": {"method": "r²SCAN", "program": "our DFT code", "energy_above_hull_meV_per_atom": 63, "magnetic_order": "none"}, "notes_on_the_results": {"notes": ["Aligned by the mean electrostatic potential, HSE06's valence-band top lies 0.91 eV below r²SCAN's, and its conduction-band bottom 0.35 eV above r²SCAN's, whose gap is 0.65 eV with the supercell's settings. Unless it is said below, a deep level stays put while those edges move, so its depth changes by that edge's shift.", "At the level (0/−1) the hole is localised on and around one O (one with 4 Sr and 1 Zn neighbours), though it is at the point of spreading. Its energy is taken from the orbital that it empties, in the distorted cell with that orbital filled, since r²SCAN would spread it out, and moves with the valence-band top from r²SCAN to HSE06. In our tests holes that spread this far over their neighbours came out 0.2 to 0.3 eV too deep in a cell of the usual size. So this acceptor may really be shallow. It isn't known whether the defect can turn positive, since no starting structure put a second hole into the first one's distortion.", "At a charge of −1, it has 6 O at 2.27 to 2.38 Å, where Pd had 6 O at 2.01 to 2.08 Å. At a charge of 0 the defect has the localised hole. 27% of its orbital is on one O, with 14% on one Zn and 14% on another O nearby. The first O's bond to Zn, of 1.88 Å, shortens by 0.02 Å, and its 4 bonds to Sr, of 2.45 Å, lengthen by between 0.03 and 0.06 Å.", "At a charge of +1 it or the atoms near it can rearrange, but the best such structure that was found misses being stable by 0.75 eV where it comes nearest: it has 6 O at 2.23 to 2.57 Å, where Pd had 6 O at 2.01 to 2.08 Å, and lies 0.5 Å off the site, and one O atom has moved 0.9 Å off its site, and two O have formed a bond of 1.53 Å.", "By these energies the crystal can't form from O₂ at 1000 K and 1 bar (−1.10 eV for O), so, of the growths that its competing phases allow, the one that needs the least of that gas is taken, whether or not it is the best. These energies put the crystal 63 meV per atom above its competing phases of other formulas, so it is taken as level with them, which narrows the chemical potentials' range or fixes them.", "The following capture's numbers are only for information, and aren't settled, since the carrier is loosely trapped, and in GaN such a one's emission came out 0.8 eV too low. At a charge of 0 the defect can capture an electron from the conduction-band bottom, which frees 1.62 eV. The atoms then move, by 1.8 amu^½ Å in mass-weighted distance, and give 0.41 eV to phonons, so the emission peaks at 1.21 eV. Of that relaxation, 0.18 eV is the correction for the cell's size, mostly for the ions' polarisation beyond it. The motion and its forces are only those within the cell. By the forces that set off that motion, the phonons' mean energy is 47 meV, and so the Huang–Rhys factor is 8.6. That makes the band 0.33 eV wide at half its height in the cold, and 0.39 eV at 300 K. The two states' parabolas cross 0.89 eV up, which is the classical barrier to capture without light. Any error in HSE06's gap passes into these energies.", "Whether the perfect crystal traps a hole as deeply isn't known.", "No growth is in equilibrium with so unstable a crystal. Its own atoms' chemical potentials are on average 0.06 eV higher than those that are used, and one element's may be many times that, which would shift the formation energies, but not the levels."]}, "run_times": {"this_property": ["Our DFT code, r²SCAN single point (18 atoms, 81 k-points): 49 s on 4 vCPUs (Intel Xeon).", "Our DFT code, HSE06 single point with band energies (18 atoms, 80 k-points, bands at 4 k-points): 2.2 min on 16 vCPUs (AMD EPYC).", "Our DFT code, r²SCAN single point with band energies (18 atoms, 80 k-points, bands at 4 k-points): 23 s on 4 vCPUs (Intel Xeon).", "Our DFT code, r²SCAN DFPT Γ-point phonons, permittivity and Born charges with their ground state (18 atoms, 120 k-points, further k-points of its own for the field's response): 76 s on 16 vCPUs (AMD EPYC).", "pydefect, finite-size charge corrections, 19 runs: 2 to 4 s each on 4 vCPUs, summing to 47 s.", "Its runs, timed or not, include those on the perfect crystal, and any on an element, but not those behind its hull of competing phases."]}}